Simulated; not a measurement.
{"formula": "Cs2LiAl3F12", "space_group": "R-3m", "property": "point defect", "of": {"defect": "Si on Al's site"}, "method": {"name": "HSE06 supercell at one k-point, with the atoms held where r²SCAN left them after a search in PBEsol, and corrected for its size", "program": "VASP 6.6.1, with our DFT code for the band gap and the permittivities, and pydefect 0.10.1 for the correction"}, "notes": ["Charges from +1 to −1 were calculated, in a supercell of 72 atoms whose images lie 9.9 Å apart. There, at one mean-value k-point, away from Γ, VASP relaxed twelve defect structures with PBEsol, and then, with r²SCAN, the best at each charge that the defect held. A relaxation stops, often at its first step in the second functional, once it is predicted to gain under 4 meV more in the first or 8 meV in the second, and that gain is counted. One that runs out of steps may have up to 50 meV left. The size correction (after Kumagai and Oba) uses a static permittivity of 5.5 to 8.2 by axis.", "Only the nearest neighbours are listed, so longer bonds may be left out.", "The remaining notes are on the crystal's structure and ground state.", "The gap of a halide in r²SCAN is typically 25 to 35% too narrow, by our tests."], "caution": "Some of these results are doubtful; see the notes after them.", "values": {"host_band_gap_eV": 9.62, "stable_charges": [1, -1], "transition_levels": [{"charges": "+1/-1", "above_valence_band_eV": 7.57, "below_conduction_band_eV": 2.05}]}, "structure": {"cell": {"a": 6.974, "c": 17.488}, "sites": [["Cs", "6c", 0, 0, 0.373], ["Li", "3a", 0, 0, 0], ["Al", "9d", 0.5, 0, 0.5], ["F", "18h", 0.1255, 0.8745, 0.1821], ["F", "18h", 0.1385, 0.8615, 0.9317]], "relaxed_in": "r²SCAN", "starting_structure": "a measured one from the Crystallography Open Database"}, "ground_state": {"method": "r²SCAN", "program": "our DFT code", "energy_above_hull_meV_per_atom": 0, "magnetic_order": "none"}, "notes_on_the_results": {"notes": ["VASP then ran HSE06 on three of the defect's structures and on the perfect cell, with the atoms held. Those are the states that were stable in r²SCAN or might become so, and the hybrid hasn't tested any other charge. The valence-band top is the perfect cell's highest level, moved by r²SCAN's step from its k-point to the true top, and the gap of 9.6 eV is HSE06's by our DFT code.", "As the Fermi level rises through the gap, the defect's charge goes from +1 to −1. (+1/−1) lies 7.57 eV above the valence-band top and 2.05 eV below the conduction-band bottom. It takes more than one electron at once (negative U), and there the charge 0 lies 1.12 eV higher.", "Counting from the valence-band top, the study from r²SCAN's energies, in the same gap, has (+1/−1) at 7.58 eV.", "At a charge of +1, it has 6 F at 1.64 to 1.73 Å, where Al had 6 F at 1.75 to 1.84 Å. At a charge of −1, it has 3 F at 1.64 to 1.67 Å, where Al had 6 F at 1.75 to 1.84 Å (of which 3 F are now 2.24 to 3.33 Å away), and lies 1.3 Å off the site, and one F atom has moved 1.6 Å off its site.", "HSE06 often makes so wide a gap too narrow, by a few tenths of an eV or, in the widest, by over 2 eV, so levels may lie further from one edge or both than is given, and one just inside the true gap may be missed."], "on_the_method": {"known_error": "Twenty donors' levels were 0.13 eV from measured ones on average, but the eight deeper than 0.1 eV were 0.3 off and the worst 1.2."}}, "run_times": {"this_property": ["Our DFT code, r²SCAN single point (18 atoms, 50 k-points): 7 s on 4 vCPUs (AMD EPYC).", "Our DFT code, HSE06 single point with band energies (18 atoms, 3×3×3 k-mesh, bands at 1 k-point): 25 s on 16 vCPUs (AMD EPYC).", "Our DFT code, r²SCAN single point with band energies (18 atoms, 108 k-points, bands at 4 k-points): 10 s on 4 vCPUs (AMD EPYC).", "Our DFT code, r²SCAN DFPT Γ-point phonons, permittivity and Born charges with their ground state (18 atoms, 50 k-points, further k-points of its own for the field's response): 27 s on 16 vCPUs (AMD EPYC).", "pydefect, finite-size charge corrections, 13 runs: 1 to 4 s each on 4 vCPUs, summing to 32 s.", "Its runs, timed or not, include those on the perfect crystal, and the semilocal search for the defect's structures."]}}